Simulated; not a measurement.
{"formula": "AgCuAl2S4", "space_group": "I-42m", "property": "surface energy and band edges", "of": {"face": "(1 0 3)", "terminations": ["Ag, with S at 0.42 Å beneath it as cut", "S, with Al at 0.34 Å beneath it as cut"]}, "method": {"name": "r²SCAN on a slab", "program": "dft"}, "notes": ["The cut breaks 3.9 Ag–S (2.51 Å), 3.9 Al–S (2.28 Å) and 3.9 Cu–S (2.31 Å) bonds per nm², for the two new faces together.", "The slab's two sides differ, so its energy and stress are their means, and any pair of numbers is in the order of the terminations.", "The slab is bare and stoichiometric. A learned potential (PET-OMat) chose its cut.", "The remaining notes are on the crystal's structure and ground state.", "r²SCAN puts Cu's and Ag's filled d levels too high, so such a compound's gap is typically 0.6 to 1.1 eV too narrow, and can close."], "caution": "Some of these results are doubtful; see the notes after them.", "structure": {"cell": {"a": 5.307, "c": 11.192}, "sites": [["Ag", "2a", 0, 0, 0], ["Cu", "2b", 0, 0, 0.5], ["Al", "4d", 0, 0.5, 0.25], ["S", "8i", 0.2329, 0.2329, 0.3651]], "relaxed_in": "r²SCAN", "starting_structure": "a calculated one from the Alexandria database", "slab": {"atoms": 48, "thickness_A": 18.3, "surface_cell": {"a": 5.31, "b": 10.09, "gamma": 105.3}}}, "values": {"mean_surface_energy_J_per_m2": null, "ionisation_energy_eV": null, "electron_affinity_eV": null}, "ground_state": {"method": "r²SCAN", "program": "dft", "energy_above_hull_meV_per_atom": 39, "magnetic_order": "none"}, "notes_on_the_results": {"notes": ["As cut, the slab has an electric field inside, from a polar cut or from charge that passes between its sides, and it wasn't relaxed. Another termination of this face needn't have one. Such a field tilts a slab's levels, and makes its energy depend on its thickness. So its figures are unreliable, and none is given as a value."], "on_the_method": {"known_error": "None applies, since it gives no value."}}, "run_times": {"this_property": ["The learned potential PET-OMat, first guess at the structure, which DFT may not use (8 atoms): 7 s on 4 vCPUs (AMD EPYC).", "The learned potential PET-OMat, screening and relaxations of candidate slabs, 3 runs (at most 128 atoms): from 58 s (1 face) to 5.0 min (12 faces) on 16 vCPUs, summing to 7.3 min.", "r²SCAN single point, 11 runs: from 9 s (8 atoms, 80 k-points) to 2.1 min (8 atoms, 1,452 k-points) on 4 vCPUs (AMD EPYC), summing to 5.7 min.", "r²SCAN single point, 11 runs (cell with vacuum): from 18 s (64 atoms, 3 k-points) to 91 s (48 atoms, 66 k-points) on 16 vCPUs (AMD EPYC), summing to 7.2 min.", "r²SCAN relaxation in a fixed cell, 8 runs (cell with vacuum): from 16 s (24 atoms, 16 k-points, 5 steps) to 72 s (72 atoms, 8 k-points, 6 steps) on 16 vCPUs (AMD EPYC), summing to 5.9 min.", "r²SCAN single point with band energies, 4 runs (cell with vacuum): from 31 s (32 atoms, 16 k-points, bands at 24 k-points) to 2.5 min (96 atoms, 8 k-points, bands at 13 k-points) on 16 vCPUs (AMD EPYC), summing to 7.2 min.", "r²SCAN single point with band energies (8 atoms, 75 k-points, bands at 1 k-point): 7 s on 4 vCPUs (AMD EPYC).", "HSE06 single point with band energies (8 atoms, 75 k-points, bands at 2 k-points): 6 s on 16 vCPUs (AMD EPYC).", "HSE06 single point, 4 runs (cell with vacuum): from 26 s (24 atoms, 9 k-points) to 2.2 min (64 atoms, 4 k-points) on 16 vCPUs (AMD EPYC), summing to 6.0 min.", "Together these used 9.4 vCPU-hours.", "These runs were for 5 cuts of its faces together."]}}